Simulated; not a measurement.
{"formula": "Mg5Pd6P", "space_group": "Cmmm", "property": "Bader charges", "method": {"name": "r²SCAN, with Bader's analysis of the density", "program": "our DFT code", "known_error": "In our tests on over 100 crystals, our DFT code's and VASP's mean charges of an element differed by 0.01 e in the median, and by about 0.3 e at most, in perchlorates, where our DFT code's match a calculation with all the electrons."}, "notes": ["Sites are numbered by element in the order of the structure's list, and are given only where an element's atoms differ by 0.05 e or more.", "A Bader charge is not an oxidation state: in a salt it's usually smaller, and in an alloy it also counts how the atoms share the space.", "Our own script averages the atoms' charges, and gives any maximum of the density on a bond between two like atoms of a non-metal or metalloid to those atoms.", "Electrons between the atoms, as in an electride, count as an atom's unless the density has a maximum there."], "values": {"mean_charges_e": {"Mg": 1.59, "Pd": -1.26, "P": -0.37}, "charges_of_unlike_sites_e": {"Pd1": -0.99, "Pd2": -1.4}, "mean_basin_volumes_Å3": {"Mg": 5.5, "Pd": 23.5, "P": 15.8}}, "structure": {"cell": {"a": 4.461, "b": 13.338, "c": 6.191}, "sites": [["Mg", "2a", 0, 0, 0], ["Mg", "4i", 0, 0.3293, 0], ["Mg", "4j", 0, 0.3285, 0.5], ["Pd", "4l", 0, 0.5, 0.2633], ["Pd", "8n", 0, 0.1566, 0.2612], ["P", "2d", 0, 0, 0.5]], "relaxed_in": "r²SCAN", "starting_structure": "a calculated one from the Alexandria database"}, "ground_state": {"method": "r²SCAN", "program": "our DFT code", "energy_above_hull_meV_per_atom": 64, "magnetic_order": "none"}, "run_times": {"this_property": ["Our DFT code, r²SCAN single point with Bader charges (12 atoms, 480 k-points): 43 s on 4 vCPUs (AMD EPYC)."]}}